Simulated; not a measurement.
{"property": "formation energy and charge levels of a defect in a 2D semiconductor or insulator", "host": "monolayer WTe₂ (2H)", "formula": "WTe2", "defect": "a vacancy on a site of Te beside a vacancy on a site of Te across the layer", "symbol": "v_Te–v_Te(across)", "series": ["Atoms on a site of Te, beside a vacancy on a site of Te across the layer, in monolayer WTe₂, with what is put in changing", "Monolayers with a vacancy on the site of an anion beside a vacancy on the site of an anion across the layer, with the host changing"], "method": "Plane-wave PAW DFT in our DFT code, on a free-standing monolayer that repeats only in its plane, with no symmetry and no vibrations. r²SCAN+rVV10 made 54 rough relaxations in a cell of 36 sites at one k-point, from different sites, remade bonds, random moves and net spins, and from the lowest neutral shapes among 120 relaxations in the learned potential PET-MAD and in another. r²SCAN+rVV10 relaxed the lowest few at each charge in the main cell of 108 sites at Γ, and HSE06, which has no dispersion here, relaxed the lowest few of those, and each charge's shape at the next. r²SCAN+rVV10 also tried HSE06's lowest. rev-vdW-DF2 relaxed only r²SCAN+rVV10's lowest, or failing that HSE06's. Each of these three functionals has its own lattice, which is held. Forces were brought under 0.025 eV/Å. The charges from −2 to +2 were tried. The screened hybrid is a single point on HSE06's structure. It is r²SCAN with a share of exact exchange that follows the sheet's calculated screening, from 5% at short range to 100% at long range. Spin–orbit coupling is only in the values that name it, which are single points with any moment along the normal. Each listed charge's lowest state in the main cell was tested by our DFT code's search for lower electronic states. A charged cell is corrected to a lone defect by our own form of the dielectric-slab correction (after Komsa and others, Phys. Rev. X 4, 031044), with r²SCAN+rVV10's static polarisabilities and the far atoms' potentials.", "lab_check_and_known_error": "This kind missed its lab check for levels, sites and ionisation energies, and passed it for the type of doping. The levels were measured by tunnelling in Mo and W dichalcogenides on substrates, while these sheets are free, and are themselves uncertain by 0.1 to 0.35 eV. With spin–orbit shifts added, HSE06's one-electron levels missed 21 measured depths by 0.30 eV on average (14% of the gap, against a mark of 10%), mostly by being shallower, and ordered 87% of clearly different pairs rightly. Its charge transition levels missed 12 by 0.29 eV (15%), the screened hybrid's by 0.27 (14%), and both ordered only 55% rightly. HSE06 had the measured type of doping in 24 of 26 cases, and the site, shape or spin in 10 of 14, some of them measured on thicker crystals, and two hosts' ionisation energies missed by 3% on average. Before doubtful measurements were set aside those were 25 of 29, 10 of 15 and, for three hosts, 6%. No formation energy was checked against a measurement. In r²SCAN+rVV10, and mostly in Mo and W dichalcogenides, a cell about twice as large moved formation energies and levels by 0.02 eV on average (under 1% of the mean energy or gap), though a shallow carrier's can move by 0.2. In that functional VASP repeated 49 formation energies to 0.02 eV on average (0.7% of their mean size), and 99 levels to under 0.01 eV (0.3% of the gap). In 59 cases from across this kind, a search with three times the starts found an HSE06 state that was over 0.1 eV lower (4% of a typical gap) at 10 of 195 charges, by up to 0.85 eV, though at none in a Mo or W dichalcogenide.", "definitions": "A defect counts as named while its guests stay near their sites and no other atom leaves its own by most of a bond. Other defects of the same atoms, such as swaps, weren't searched in full. Charge transition levels are thermodynamic, between the lowest shapes and spins found at each charge, and include the weakly screened energy of charging a sheet in vacuum. Of the band gaps, only the screened hybrid's and G₀W₀'s have that energy too, so a level just beyond another method's edge (a negative depth) can be inside a free sheet's gap. The screened hybrid's depths can be a few tenths of an eV too large, as its gap is mostly wider than G₀W₀'s and lacks spin–orbit coupling. A substrate or a dielectric would narrow the gap, and make donors and acceptors shallower. A carrier spreads over the cell if its mean weight on the outer half of the atoms is over 60% of that on all. A charge that is only such a carrier isn't counted, and a method that doesn't hold a charge has no value for its levels. A defect that is positive at mid-gap acts as a donor, and one that is negative as an acceptor, while a neutral one may still be a deep trap. There two charges are given where a level lies within 0.1 eV, and a neutral defect's spread carrier counts as given up. The screening length is 2π times the in-plane polarisability. One-electron levels are Kohn–Sham eigenvalues above that method's valence band, aligned by the far atoms with no charge correction. They're among the ten bands on either side of the last filled one, less those that spread over the cell. Without spin or spin–orbit coupling each holds two electrons. HSE06's solid reservoirs have r²SCAN+rVV10's cells, which are scaled to its own minimum unless they hold layers, chains or molecules. In a limit that is rich in one of the host's elements, the monolayer sets the other's, and no further compound is considered. A method in which the monolayer is unstable against its elements has no such limits. Heights count from the bent sheet, and nearest atoms are in Å from the defect's middle, with z along the normal. Moments are Hirshfeld's. A small v is a vacancy.", "notes": ["This semiconducting 2H form of WTe₂ is metastable. In r²SCAN+rVV10 the 1T′ monolayer is 0.12 eV lower for each formula unit.", "At the charge +2, r²SCAN+rVV10 didn't hold a further hole at the defect.", "At the charge +1, r²SCAN+rVV10 didn't hold a further hole at the defect."], "host_values": {"lattice_constants_Å": {"HSE06": [3.52], "r²SCAN+rVV10": [3.538], "rev-vdW-DF2": [3.541]}, "bonds_in_HSE06_Å": {"W–Te": [2.71]}, "band_gap_eV": {"HSE06": 1.53, "screened hybrid": 1.9, "r²SCAN+rVV10": 1.18, "rev-vdW-DF2": 1.1, "r²SCAN+rVV10 with spin–orbit coupling": 0.86, "G₀W₀ from r²SCAN, on HSE06's structure": 1.71}, "valence_band_from_the_vacuum_eV": {"HSE06": -5.0, "screened hybrid": -5.2, "r²SCAN+rVV10": -4.88, "rev-vdW-DF2": -4.9, "r²SCAN+rVV10 with spin–orbit coupling": -4.59}, "static_screening_length_in_r²SCAN+rVV10_Å": 61.4, "carriers_trapped_by_the_perfect_sheet": {"about": "In the same cells and methods, the sheet with no defect was searched for a pair of holes or of electrons that traps itself, from joined atoms and broken bonds, and in HSE06 for a single carrier, from a few distortions. A positive depth means that they are lower trapped than in the band, and a negative one that the state is metastable. No barrier to trapping was calculated, and none of this was checked against a measurement.", "states": [{"carriers": "an electron", "structure_in_HSE06": "No bond is made or broken. The largest moment is 0.49 μB, on W.", "transition": "(0/-1)", "below_the_conduction_band_eV": {"HSE06": -0.28, "screened hybrid": -0.08}}]}, "formation_energy_eV_per_formula_unit": {"HSE06": -0.39, "r²SCAN+rVV10": 0.01, "rev-vdW-DF2": 0.06}}, "formation_energy_when_neutral_eV": {"from solid Te (P3_121)": {"HSE06": 4.1, "r²SCAN+rVV10": 3.95, "rev-vdW-DF2": 3.6}, "W-rich": {"HSE06": 3.71}, "Te-rich": {"HSE06": 4.1}}, "energy_to_part_it_into_its_two_neutral_defects_eV": {"HSE06": 1.04, "r²SCAN+rVV10": 1.06, "rev-vdW-DF2": 1.02}, "charge_with_the_Fermi_level_at_mid_gap": {"HSE06": "0", "screened hybrid": "0", "r²SCAN+rVV10": "0", "rev-vdW-DF2": "0"}, "charges_stable_within_the_gap": {"HSE06": [0, -1], "screened hybrid": [0, -1]}, "charge_transition_levels": [{"transition": "(0/-1)", "from_the_vacuum_eV": {"HSE06": -3.67, "screened hybrid": -3.67, "r²SCAN+rVV10": -3.72, "rev-vdW-DF2": -3.76, "r²SCAN+rVV10 with spin–orbit coupling": -3.69}, "above_the_valence_band_eV": {"HSE06": 1.33, "screened hybrid": 1.53, "r²SCAN+rVV10": 1.16, "rev-vdW-DF2": 1.13, "r²SCAN+rVV10 with spin–orbit coupling": 0.9}, "below_the_conduction_band_eV": {"HSE06": 0.2, "screened hybrid": 0.37, "r²SCAN+rVV10": 0.02, "rev-vdW-DF2": -0.04, "r²SCAN+rVV10 with spin–orbit coupling": -0.05}}, {"transition": "(-1/-2)", "from_the_vacuum_eV": {"HSE06": -3.19, "screened hybrid": -3.17, "r²SCAN+rVV10": -3.23, "rev-vdW-DF2": -3.31, "r²SCAN+rVV10 with spin–orbit coupling": -3.19}, "above_the_valence_band_eV": {"HSE06": 1.8, "screened hybrid": 2.03, "r²SCAN+rVV10": 1.65, "rev-vdW-DF2": 1.59, "r²SCAN+rVV10 with spin–orbit coupling": 1.4}, "below_the_conduction_band_eV": {"HSE06": -0.28, "screened hybrid": -0.13, "r²SCAN+rVV10": -0.48, "rev-vdW-DF2": -0.49, "r²SCAN+rVV10 with spin–orbit coupling": -0.54}, "notes_on_the_results": {"caution": ["In HSE06 and the screened hybrid the perfect sheet's own level for trapped electrons is deeper than this one or within 0.2 eV of it, so in this step the defect holds them little better, if at all."]}}], "agreement_of_the_methods": "HSE06, r²SCAN+rVV10 and rev-vdW-DF2 agree on the sign of the formation energy from the elements, and span 0.50 eV, or 12% of the largest. HSE06, screened hybrid, r²SCAN+rVV10 and rev-vdW-DF2 agree on its charge at mid-gap. From the vacuum, the 4 functionals' (0/-1) levels span 0.09 eV, or 6% of HSE06's gap. From the vacuum, the 4 functionals' (-1/-2) levels span 0.14 eV, or 9% of HSE06's gap.", "states": [{"charge": 0, "method": "HSE06", "net_spin_μB": 0, "structure": "A site of Te is empty, and around it W–W is 2.75 Å, against 3.52 Å in the perfect sheet. A site of Te is empty, and around it W–W is 2.75 Å, against 3.52 Å in the perfect sheet. The two sites are 3.60 Å apart, one above the other. Of the host's atoms, these have drawn together: W–W from 3.52 to 2.75 Å (×3).", "one_electron_levels_in_the_gap_eV": {"HSE06": ["1.38 (×2): empty, 65% on W, 35% on Te"], "r²SCAN+rVV10 with spin–orbit coupling": ["0.71 (×2): empty"]}, "nearest_atoms": ["W 0.00 -1.59 0.00", "W -1.37 0.80 0.00", "W 1.38 0.80 0.00", "Te -1.65 -2.90 1.77", "Te -1.65 -2.90 -1.77", "Te -1.69 2.88 1.77", "Te -1.69 2.88 -1.77", "Te 1.65 -2.90 -1.77", "Te -3.34 0.02 1.77", "Te -3.34 0.02 -1.77", "Te 1.65 -2.90 1.77", "Te 3.34 0.02 1.77", "Te 3.34 0.02 -1.77", "Te 1.69 2.88 1.77", "Te 1.69 2.88 -1.77"]}, {"charge": -1, "method": "HSE06", "net_spin_μB": 1, "structure": "A site of Te is empty, and around it W–W is 2.69 (×2) and 2.97 Å, against 3.52 Å in the perfect sheet. A site of Te is empty, and around it W–W is 2.69 (×2) and 2.97 Å, against 3.52 Å in the perfect sheet. The two sites are 3.60 Å apart, one above the other. Of the host's atoms, these have drawn together: W–W from 3.52 to 2.69 Å (×2) and W–W from 3.52 to 2.97 Å.", "largest_moments_μB": ["W 0.40", "W 0.39", "W -0.12"], "one_electron_levels_in_the_gap_eV": {"HSE06": ["0.65: up, filled, 65% on W, 35% on Te", "1.36: down, empty, 65% on W, 35% on Te"], "r²SCAN+rVV10 with spin–orbit coupling": ["0.45: filled", "0.74: empty"]}, "charge_correction_eV": 0.67, "nearest_atoms": ["W 0.00 -1.54 0.00", "W -1.49 0.70 0.00", "W 1.49 0.70 0.00", "Te -1.70 2.86 1.75", "Te -1.70 2.86 -1.75", "Te 1.70 2.86 1.75", "Te 1.70 2.86 -1.75", "Te -1.66 -2.88 1.76", "Te -1.66 -2.88 -1.76", "Te 1.66 -2.88 1.77", "Te 1.66 -2.88 -1.77", "Te 3.40 0.01 1.79", "Te 3.40 0.01 -1.79", "Te -3.40 0.01 1.79", "Te -3.40 0.01 -1.79"]}, {"charge": -2, "method": "HSE06", "net_spin_μB": 0, "structure": "A site of Te is empty, and around it W–W is 2.61, 2.68 and 3.20 Å, against 3.52 Å in the perfect sheet. A site of Te is empty, and around it W–W is 2.61, 2.68 and 3.20 Å, against 3.52 Å in the perfect sheet. The two sites are 3.60 Å apart, one above the other. Of the host's atoms, these have drawn together: W–W from 3.52 to 2.61 Å, W–W from 3.52 to 2.68 Å and W–W from 3.52 to 3.16 Å.", "one_electron_levels_in_the_gap_eV": {"HSE06": ["0.44: filled, 69% on W, 31% on Te"], "r²SCAN+rVV10 with spin–orbit coupling": ["0.29 (×2): filled"]}, "charge_correction_eV": 2.68, "nearest_atoms": ["W -0.19 -1.50 0.00", "W 1.64 0.45 0.00", "W -1.55 0.73 0.00", "Te 1.66 2.73 1.65", "Te 1.66 2.73 -1.65", "Te 1.67 -2.77 1.68", "Te 1.67 -2.77 -1.68", "Te -1.74 2.86 -1.77", "Te -1.71 -2.88 1.81", "Te -1.71 -2.88 -1.81", "Te -1.74 2.86 1.77", "Te -3.44 0.01 1.78", "Te -3.44 0.01 -1.78", "Te 3.52 -0.01 1.85", "Te 3.52 -0.01 -1.85"]}], "run_times": ["r²SCAN+rVV10 single point in our DFT code (36 atoms): 15 s on 4 vCPUs (AMD EPYC).", "r²SCAN+rVV10 rough relaxations of the search, up to eight in turn, in our DFT code, 14 runs (34 atoms): 34 to 1,472 s each on 4 vCPUs (AMD EPYC, Intel Xeon).", "relaxations with a learned potential, and not DFT (34 atoms): 7 s on one shared H100.", "relaxations with the learned potential PET-MAD, and not DFT (34 atoms): 50 s on 16 vCPUs (Intel Xeon).", "r²SCAN+rVV10 single point in our DFT code, 5 runs (106 to 108 atoms): 45 to 284 s each on 16 vCPUs (AMD EPYC, Intel Xeon).", "r²SCAN+rVV10 relaxation in our DFT code, 7 runs (106 atoms): 103 to 2,036 s each on 16 vCPUs (AMD EPYC, Intel Xeon, Intel Xeon 6975P-C, Intel Xeon Platinum 8259CL).", "HSE06 single point in our DFT code (108 atoms): 13 s on one H100.", "HSE06 relaxation in our DFT code, 2 runs (106 atoms): 409 to 594 s each on 16 vCPUs (Intel Xeon).", "HSE06 relaxation in our DFT code, 5 runs (106 atoms): 14 to 30 s each on one H100.", "HSE06 search for a lower electronic state in our DFT code, 3 runs (106 atoms): 48 to 77 s each on one H100.", "r²SCAN+rVV10 search for a lower electronic state in our DFT code, 3 runs (106 atoms): 356 to 899 s each on 16 vCPUs (AMD EPYC, Intel Xeon).", "screened hybrid single point in our DFT code (108 atoms): 33 s on one H200.", "screened hybrid single point with a search for a lower electronic state in our DFT code, 3 runs (106 atoms): 48 to 135 s each on one H100.", "rev-vdW-DF2 single point in our DFT code (108 atoms): 26 s on 16 vCPUs (AMD EPYC).", "rev-vdW-DF2 relaxation with a search for a lower electronic state in our DFT code, 3 runs (106 atoms): 117 to 217 s each on 16 vCPUs (AMD EPYC, Intel Xeon).", "r²SCAN+rVV10 spin–orbit single point in our DFT code (108 atoms): 17 s on one H200.", "r²SCAN+rVV10 spin–orbit single point with a search for a lower electronic state in our DFT code, 3 runs (106 atoms): 23 to 53 s each on one H100."]}